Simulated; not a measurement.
{"formula": "FeNi2", "space_group": "Cm", "property": "orbital make-up of the electronic states", "method": {"name": "r²SCAN, with Löwdin's projections of the states", "program": "our DFT code", "known_error": "In our tests on 61 crystals, our DFT code and VASP agreed within 0.05 eV on a centre and 1 point on a share nine times in ten, but another choice of orbitals often changes a share by 10 to 60% of itself, and typically moves a centre by 0.1 eV, or by 0.3 for an early metal's d and 0.7 for a metal's p."}, "notes": ["Our DFT code projects the states on free atoms' orbitals, made orthogonal by Löwdin's method, and our own script averages over energy, so counts and shares are approximate.", "A shell's centre is the mean energy of the middle 80% of its filled states, over all its element's atoms, and its marks are the means around their 10% and 90% points. Its count includes its share of the bonds, so a formally empty shell has one too.", "Energies are from the Fermi level, and states are counted down to −12 eV. A shell may have gaps between its marks, so its centre is a mean and needn't be a level. Weight in a distant band can pull a mark far out, and the centre too.", "Densities of states are of both spins, and are converged to about 5%, except beside narrow peaks and in dips. Those at the Fermi level are averaged over about 0.1 eV, so beside a steep edge they take in its tail.", "The rest of the states lies in shells that aren't named, such as most elements' outer s, or in no orbital, as between the atoms. Most metals' empty p shells aren't projected on, so their neighbours' counts and shares take in part of that weight.", "The remaining notes are on the crystal's structure and ground state.", "r²SCAN puts the magnetic metals Cr, Fe and Co too low in energy beside many of their compounds, so one that has been made can seem unstable, most of all where that element is among its competing phases.", "r²SCAN can give a metal moments that are too large, or that the real one lacks, and can choose the wrong order."], "structure": {"cell": {"a": 9.204, "b": 2.528, "c": 5.884, "beta": 105.88}, "sites": [["Fe", "2a", 0, 0, 0], ["Fe", "2a", 0.3295, 0, 0.6635], ["Ni", "2a", 0.0487, 0, 0.6022], ["Ni", "2a", 0.3825, 0, 0.2698], ["Ni", "2a", 0.6633, 0, 0.332], ["Ni", "2a", 0.7191, 0, 0.9377]], "relaxed_in": "r²SCAN", "starting_structure": "a calculated one from the Alexandria database"}, "values": {"filled_shells": {"Fe 3d": {"electrons_per_atom": 6.7, "centre_eV": -3.13, "lower_mark_eV": -5.2, "upper_mark_eV": -1.0}, "Ni 3d": {"electrons_per_atom": 8.8, "centre_eV": -2.36, "lower_mark_eV": -4.3, "upper_mark_eV": -0.9}}, "states_at_the_fermi_level_per_eV_per_atom": 0.79, "mean_states_per_eV_per_atom_in_ranges_from_the_fermi_level": {"−1.5 to 0 eV": 1.52, "−0.3 to 0 eV": 0.82, "0 to 0.3 eV": 0.81, "0 to 1.5 eV": 0.8}, "shares_at_the_fermi_level_percent": {"Ni 3d": 64, "Fe 3d": 21, "the rest": 14}, "states_at_the_fermi_level_per_eV_per_atom_of_its_element": {"Fe 3d": 0.51, "Ni 3d": 0.77}}, "ground_state": {"method": "r²SCAN", "program": "our DFT code", "energy_above_hull_meV_per_atom": 92, "magnetic_order": "ferromagnetic"}, "notes_on_the_results": {"notes": ["Within 1.5 eV of the Fermi level the density of states, per eV and atom and averaged over about 0.1 eV, is highest (3.28) at −1.30 eV. Within 1.5 eV of the Fermi level it is lowest (0.72) at +1.05 eV.", "The remaining notes are on the crystal's structure and ground state.", "Another structure of this formula, one from Alexandria in space group I4_1/amd, lies 76 meV per atom below the crystal."]}, "run_times": {"this_property": ["Our DFT code, r²SCAN single point with density of states (6 atoms, 1,372 k-points, 8,748-point k-mesh for the density of states, spin-polarised): 4.4 min on 16 vCPUs (Intel Xeon)."]}}